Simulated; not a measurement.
{"formula": "Ru2HfSn", "space_group": "P4/mmm", "property": "Mössbauer parameters", "of": {"nucleus": "99Ru"}, "method": {"name": "r²SCAN", "program": "dft", "known_error": "In our tests its isomer shifts missed 11 measured ones by 0.06 mm/s on average, of a range of 1.9."}, "notes": ["The parameters are for atoms at rest. Velocities are for the γ ray of 89.4 keV. The coupling is eQVzz, for the excited level's tabulated quadrupole moment Q of +231 mb (Stone, IAEA, INDC(NDS)-0833, 2021).", "The isomer shift is against Ru metal, from the density at the nucleus by a straight line that is fitted to the measured shifts of 11 sites. Four of those are complex ions, which we calculated in salts of our own choice. We haven't compared this nucleus's calculated couplings with measured ones.", "Spin–orbit coupling is left out, which can move the gradients at and beside Hf and Sn. In our tests it moved some heavy elements' by next to nothing, and Bi's in Bi₂Se₃ by over half.", "Where the asymmetry is near 1, the signs and Vzz's axis say little."], "values": {"sites": {"Ru": {"isomer_shift_mm_per_s": -0.51, "quadrupole_coupling_mm_per_s": 0.22, "Vzz_1e21_V_per_m2": 2.84, "asymmetry": 0.88, "Vzz_axis": "along c"}}}, "structure": {"cell": {"a": 4.474, "c": 3.284}, "sites": [["Ru", "2e", 0, 0.5, 0.5], ["Hf", "1a", 0, 0, 0], ["Sn", "1c", 0.5, 0.5, 0]], "relaxed_in": "r²SCAN", "starting_structure": "a calculated one from the Open Quantum Materials Database"}, "ground_state": {"method": "r²SCAN", "program": "dft", "energy_above_hull_meV_per_atom": 67, "magnetic_order": "none"}, "notes_on_the_results": {"notes": ["By Löwdin's projections, Ru's d orbitals hold 7.56 electrons, and dxy + dx²−y² − (dxz + dyz)/2 − dz² is −0.01, with z along the axis of Vzz. These counts move charge from anions to cations, so they compare only between sites with like neighbours, and to about 0.03 electron. A positive imbalance makes Vzz more positive, but uneven p orbitals, which aren't counted, often outweigh it.", "The remaining notes are on the crystal's structure and ground state.", "The crystal lies 67 meV per atom above another structure of this formula, one from the Materials Project in space group Fm-3m."]}, "run_times": {"this_property": ["r²SCAN single point with electric field gradients (4 atoms, 14,904 k-points): 17 s on 16 vCPUs (AMD EPYC).", "r²SCAN single point with electric field gradients (4 atoms, 5,746 k-points): 34 s on 4 vCPUs (Intel Xeon).", "r²SCAN single point (4 atoms, 3,146 k-points): 24 s on 4 vCPUs (AMD EPYC).", "Together these used 8.4 vCPU-minutes."]}}